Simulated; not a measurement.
{"formula": "Sr3Ir4Zn2", "space_group": "C2/m", "property": "magnetic ground state among collinear orders", "method": {"name": "r²SCAN", "program": "dft", "known_error": "On metals with no moment on V to Ni or in an f shell in our tests, it told rightly whether a magnet has a net moment or is an antiferromagnet in 4 of 7, gave moments to 7 of 18 that have no magnetic order, and made weak magnets' moments several times too large. Its competing phases and elements may have used any of our builds. Put on one zero, their energies agreed within 0.13 meV per atom in nine of ten, but about one magnetic run in fifty ended in another state."}, "notes": ["The values leave out spin–orbit coupling."], "caution": "Some of these results are doubtful; see the notes after them.", "values": {"magnetic_order": "none", "kind_of_order_is_decided_in_this_method": true, "net_moment_μB_per_formula_unit": 0.0}, "structure": {"cell": {"a": 11.182, "b": 4.287, "c": 9.972, "beta": 121.2}, "sites": [["Sr", "2a", 0, 0, 0], ["Sr", "4i", 0.1008, 0, 0.3899], ["Ir", "4i", 0.2985, 0, 0.079], ["Ir", "4i", 0.3909, 0, 0.3724], ["Zn", "4i", 0.2284, 0, 0.7808]], "relaxed_in": "r²SCAN", "starting_structure": "a calculated one from the Alexandria database"}, "ground_state": {"method": "r²SCAN", "program": "dft", "energy_above_hull_meV_per_atom": 58}, "notes_on_the_results": {"notes": ["Another structure of this formula, one from OQMD in space group C2/m too but with its atoms arranged differently, lies 58 meV per atom below the crystal.", "No lower state came from starting with parallel or opposed spins."]}}